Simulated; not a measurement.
{"formula": "Ag3ThBr8", "space_group": "R-3m", "property": "band gap", "method": {"name": "HSE06, without phonons or spin–orbit coupling", "program": "dft", "known_error": "In our tests HSE06 and r²SCAN disagreed on which magnets are half-metals, as on Co₂MnSi and Co₂FeSi, and we have no test of one spin's gap against measurement."}, "notes": ["HSE06 exaggerates a metal's splitting of the spins, and can make a half-metal of one that really has no such gap, or no moments.", "The calculation keeps the crystal's symmetry, so it could miss a gap that needs orbitals or charges to order, or atoms to pair.", "The remaining notes are on the crystal's structure and ground state.", "Without a U, r²SCAN+rVV10 can turn an insulating oxide or halide with moments into a metal.", "r²SCAN+rVV10 can give a metal moments that are too large, or that the real one lacks, and can choose the wrong order."], "caution": "The crystal's structure or ground state is in some doubt; see the notes after the results.", "structure": {"cell": {"a": 8.045, "c": 19.033}, "sites": [["Ag", "9d", 0.5, 0, 0.5], ["Th", "3b", 0, 0, 0.5], ["Br", "6c", 0, 0, 0.238], ["Br", "18h", 0.1637, 0.8363, 0.5899]], "relaxed_in": "r²SCAN+rVV10", "starting_structure": "a calculated one from the Alexandria database"}, "values": {"band_gap_eV": 0.0, "gap_of_one_spin_eV": 4.31, "sizes_of_the_largest_moments_within_atomic_spheres_μB": {"Br": 0.18, "Ag": 0.12}}, "ground_state": {"method": "r²SCAN+rVV10", "program": "dft", "energy_above_hull_meV_per_atom": 47, "band_gap_eV": 0.0, "band_gap_with_spin_orbit_eV": 0.0, "magnetic_order": "ferromagnetic", "kind_of_order_is_decided_in_this_method": false}, "notes_on_the_results": {"notes": ["It is a half-metal in HSE06: the majority spin has a gap of 4.31 eV, with the Fermi level about 0.4 eV above the gap's lower edge.", "In r²SCAN+rVV10 it is a half-metal too.", "The remaining notes are on the crystal's structure and ground state.", "The crystal's relaxation began in space group C2/m with 12 atoms in the primitive cell, and ended within 0.03 Å of the higher symmetry of space group R-3m.", "The magnetic order is undecided, since a rougher run with opposed spins, which are slight within the atomic spheres, ended near or below parallel spins and wasn't followed up.", "The ground state's Fermi level lies less than 0.1 eV below a gap of about 3.1 eV, with 1 hole between them for every 12 atoms."]}, "run_times": {"this_property": ["HSE06 single point with band energies (12 atoms, 48 k-points, bands at 8 k-points, spin-polarised): 2.4 min on 16 vCPUs (Intel Xeon).", "PBEsol+U single point (12 atoms, 2×2×2 k-mesh, spin-polarised): 10 s on 4 vCPUs (Intel Xeon).", "HSE06 single point (12 atoms, 48 k-points, spin-polarised): 2.5 min on 16 vCPUs (Intel Xeon).", "Together these used 79 vCPU-minutes."]}}